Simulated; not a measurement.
{"formula": "SrNiGa6", "space_group": "P4/mmm", "property": "optical response and colour of a metal", "method": {"name": "r²SCAN", "program": "dft", "known_error": "In our tests on 21 metals, its reflectance near 633 nm missed the measured one by 4 percentage points in the median, but by 19 to 28 in copper, TiN and AuAl₂, and in an earlier test by 38 in VN."}, "notes": ["The spectrum is that of independent particles, without local fields or spin–orbit coupling. The free electrons' damping isn't calculated, but taken as 0.1 eV. The transitions between bands are smeared by 0.1 eV, and their lifetimes, which would smooth peaks and dips, are left out.", "A reflectance is a flat surface's at normal incidence, and the colour is that of its mirror reflection in daylight. They and ε are means over polarisations. The film is free-standing and has that mean ε, and the sunlight is AM1.5G. The sphere is far smaller than the wavelength, and a value for a range is a mean over photon energy. The dip is the lowest clear local minimum from 390 to 750 nm, and its place is only rough.", "The lowest plasmon is taken as the first energy at which ε₁ rises through zero with an ε₂ under 2, or under 5 if that zero is sharp. The strongest peak of energy loss can lie far higher. Over 8 eV ε₁ often grazes zero, so the plasmon can be many eV wide, and another zero could have counted. Its energy hasn't been tested against measurement."], "values": {"unscreened_plasma_energy_of_free_electrons_eV": 5.54, "least_unscreened_plasma_energy_over_polarisations_eV": 3.98, "polarisation_of_plasmon_and_onset": "across c", "lowest_plasmon_eV": 13.93, "interband_onset_eV": null, "reflectance_percent": {"450 nm": 57, "550 nm": 53, "633 nm": 55, "650 nm": 55}, "permittivity_at_633_nm": {"ε1": -1.4, "ε2": 22}, "dip_in_reflectance": {"wavelength_nm": 720, "reflectance_percent": 50}, "interband_ε2": {"0.5 eV": 61, "0.75 eV": 50, "1 eV": 35, "1.25 eV": 22, "1.5 eV": 17, "2 eV": 21, "3 eV": 21, "5 eV": 6.8}, "plasmonic_quality_−ε1/ε2_at_633_nm": 0.06, "colour_CIELAB": {"L*": 78, "a*": 3, "b*": -3, "C*": 5}, "sunlight_absorbed_by_an_opaque_piece_percent": 37, "daylight_through_a_10_nm_film_percent": 23, "width_of_hyperbolic_range_eV": 0.0, "absorption_of_a_small_sphere_in_water_um2_per_um3": {"400 to 700 nm": 12, "700 to 1350 nm": 6.0}, "mean_interband_ε2_from_800_to_2500_nm": 35}, "structure": {"cell": {"a": 4.271, "c": 8.014}, "sites": [["Sr", "1a", 0, 0, 0], ["Ni", "1b", 0, 0, 0.5], ["Ga", "2h", 0.5, 0.5, 0.1546], ["Ga", "4i", 0, 0.5, 0.3392]], "relaxed_in": "r²SCAN", "starting_structure": "a calculated one from the Open Quantum Materials Database"}, "ground_state": {"method": "r²SCAN", "program": "dft", "energy_above_hull_meV_per_atom": 21, "magnetic_order": "none"}, "notes_on_the_results": {"notes": ["The free electrons' plasma energy is 5.54 eV (6.2 across c and 4.0 along c). The plasmon is given for light polarised across c, where the crystal conducts best. That polarisation's ε₁ first rises through zero at 1.66 eV, but with an ε₂ of 16 that is too damped to count as a plasmon. The lowest zero that is sharp, or has little loss, is the plasmon at 13.93 eV.", "Up to 8 eV, the mean ε₂ of the transitions between bands has a local peak of 24 at 2.8 eV. For light polarised across c, the ε₂ of the transitions between bands is already over 1 at 0.3 eV, the lowest energy that is looked at, so no onset is given. A clear window, in which it stays under 1 just above the plasmon, is looked for only where the plasmon lies under 5 eV.", "At 633 nm, by axis, ε is −3.0 + 26i across c and 1.8 + 14i along c. Depending on the polarisation, it reflects 60% across c and 46% along c, a contrast of 14 points.", "Between 0.5 and 5 eV, a small sphere of it in water absorbs with its most prominent peak at 1.64 eV, where its cross-section for each volume is 11 μm² per μm³ and ε is −1.3 + 15i for the polarisation that absorbs most. By 5 eV that cross-section has risen further, to 67. The sphere's plasmon needs ε₁ near −3.5 and a small ε₂.", "From 1.90 eV to 2.52 eV, ε₁ is negative for one polarisation and positive for another, and that is the widest of several such stretches. But to count as hyperbolic it has to be larger in size than ε₂ in both, and no such range is 0.05 eV wide. Within that stretch it comes nearest at 2.12 eV, where ε is −5.4 + 21i across c and 6.6 + 13i along c."]}, "run_times": {"this_property": ["r²SCAN single point with independent-particle optics (8 atoms, 392 k-points, 54 empty bands): 16 min on 4 vCPUs (AMD EPYC)."]}}